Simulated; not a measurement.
{"formula": "Nb5Ge3", "space_group": "I4/mcm", "property": "surface energy and work function", "of": {"face": "(1 0 1)", "termination": "Nb, with Ge at 0.41 Å beneath it as cut"}, "method": {"name": "r²SCAN on a slab", "program": "dft", "known_error": "In our r²SCAN tests, work functions were 0.2 eV too low on average and up to 0.7 (37 faces of 16 crystals), and five elements' mean surface energies within 21% of measurement; compounds' are untested."}, "notes": ["The surface stress is rough: in our test on one face of a metal, it went from 0.8 to 1.9 N/m with the mesh and the thickness.", "The cut breaks 27.5 Nb–Ge (2.71 to 2.96 Å), 25.8 Nb–Nb (2.57 to 3.38 Å) and 1.7 Ge–Ge (2.57 Å) bonds per nm², for the two new faces together.", "The slab is bare and stoichiometric. A learned potential (PET-OMat) chose its cut and starting positions, from which r²SCAN relaxed it. A reconstruction may have been missed, and no other thickness was tried."], "caution": "The crystal's structure or ground state is in some doubt; see the notes after the results.", "structure": {"cell": {"a": 10.188, "c": 5.138}, "sites": [["Nb", "4b", 0, 0.5, 0.25], ["Nb", "16k", 0.0758, 0.2222, 0], ["Ge", "4a", 0, 0, 0.25], ["Ge", "8h", 0.1654, 0.6654, 0]], "relaxed_in": "r²SCAN", "starting_structure": "a calculated one from the Materials Project", "slab": {"atoms": 48, "thickness_A": 13.8, "surface_cell": {"a": 7.65, "b": 7.65, "gamma": 83.5}}}, "values": {"surface_energy_J_per_m2": 1.94, "work_function_eV": 4.02, "tensile_surface_stress_averaged_over_directions_N_per_m": 1.3, "outer_atoms_move_out_from_slab_middle_A": {"Nb": -0.39}}, "ground_state": {"method": "r²SCAN", "program": "dft", "energy_above_hull_meV_per_atom": 13, "magnetic_order": "none"}, "notes_on_the_results": {"notes": ["The remaining notes are on the crystal's structure and ground state.", "The crystal lies 13 meV per atom above another structure of this formula, one from Alexandria in space group I4/mcm too but with its atoms arranged differently."]}, "run_times": {"this_property": ["The learned potential PET-OMat, first guess at the structure, which DFT may not use (16 atoms): 10 s on 4 vCPUs (AMD EPYC).", "The learned potential PET-OMat, screening and relaxations of candidate slabs, 3 runs (at most 112 atoms): from 67 s (1 face) to 2.5 min (12 faces) on 16 vCPUs (AMD EPYC), summing to 5.0 min.", "r²SCAN relaxation in a fixed cell, 4 runs (cell with vacuum): from 56 s (48 atoms, 25 k-points, 6 steps) to 1.8 min (64 atoms, 20 k-points, 6 steps) on 16 vCPUs (AMD EPYC), summing to 4.8 min.", "r²SCAN single point, 7 runs: from 44 s (16 atoms, 1,089 k-points) to 4.1 min (32 atoms, 432 k-points) on 16 vCPUs (AMD EPYC), summing to 11 min.", "r²SCAN single point (16 atoms, 960 k-points): 1.9 min on 4 vCPUs (AMD EPYC 9R45).", "Together these used 5.6 vCPU-hours.", "These runs were for 4 cuts of its faces together."]}}